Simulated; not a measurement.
{"formula": "CdSe", "space_group": "F-43m", "property": "barrier to an atom's migration", "of": {"atom": "Se", "mechanism": "interstitial", "path": "the easiest"}, "method": {"name": "HSE06 in a supercell, on paths from nudged elastic bands in the learned potential PET-MAD", "program": "The DFT code, with UPET 0.3.1 and ASE 3.30 for the paths", "known_error": "In our tests on 21 barriers of charged defects in insulators, nearly all of them vacancies, HSE06 missed the measured one by 0.16 eV on average and was too low in 17, where r²SCAN missed by 0.13 eV; none of those defects was neutral."}, "notes": ["The barrier is the least energy, above the lowest form of one isolated interstitial, at which the hops that were found join into an endless path. The energy to make the interstitial, its binding to other defects, and zero-point motion are left out.", "The supercell has 54 atoms and repeats every 12.9 Å, with the crystal's lattice held. The supercell is neutral, but its interstitial may pass charge to the crystal's bands, and a real one may be charged. The lattice is r²SCAN+rVV10's, and HSE06's own could give another barrier. Nothing is added to HSE06 for the dispersion forces that the ground state's method has.", "The potential's own values, the hops' lengths and the size corrections come from structures that the learned potential PET-MAD relaxed and DFT didn't. The potential was trained on r²SCAN.", "Each energy has its own size correction, for the strain between the defect and its periodic copies, which the potential finds in a cell of 324 atoms.", "HSE06 samples the supercell's whole zone with one special k-point.", "For such a defect a potential can be much farther from DFT than for a simple ion in a salt.", "Fixed settings of the search for hops, unless a run says otherwise: BFGS relaxes the defect's forms to 0.015 eV/Å or for 150 steps, whichever comes first. A band starts with 5 to 9 images between its ends, and has springs of 1 eV/Å² and the improved tangent. FIRE moves it to 0.3 eV/Å or for 25 steps, and then, with its top image climbing and looser limits for the others, to 0.04 eV/Å or for 80 steps. A band that passes a resting place is split there. A top image that hasn't settled is then moved on its own, by BFGS. A hop is given up if its ends relax to other places, if over 0.12 eV/Å is left on its top image, or if an atom jumps over 2.2 Å between images. In a larger cell BFGS relaxes each form and saddle to 0.01 eV/Å or for 110 steps, with a saddle kept from moving along its band. Any band still running 120 minutes into the search is stopped, and so is any relaxation at 180 minutes.", "Fixed settings of DFT's correction of a hop: it takes up to 10 quasi-Newton steps, which start from the potential's force constants and move no atom over 0.2 Å. They end once the next is predicted to change the energy by under 0.02 eV, or 0.06 after the last that is allowed, and that change is added. A saddle whose first forces reach 0.15 eV/Å (rms) is also tested by a step off it, if any step is left. HSE06 takes its own such steps after the semilocal functional's, from that one's geometry and force constants wherever it has settled the cell."], "caution": "Some of these results are doubtful; see the notes after them.", "structure": {"cell": {"a": 6.101}, "sites": [["Cd", "4a", 0, 0, 0], ["Se", "4c", 0.25, 0.25, 0.25]], "relaxed_in": "r²SCAN+rVV10", "starting_structure": "a calculated one from the Materials Project"}, "values": {"barrier_eV": 0.24, "path_crosses_the_crystal": "along ⟨110⟩, or along a like direction in a separate row", "hops_calculated_in_DFT": [{"between": "two like forms of the interstitial", "atoms_move_by_Å": [1.88, 1.29, 1.29], "saddle_above_the_lowest_form_eV": 0.24}], "neighbours_of_the_atom_that_moves_farthest": {"at_the_limiting_saddle": "1 Cd at 2.48 Å and 2 Se at 2.59 to 2.62 Å", "nearest_other_atom_there": "Cd at 3.33 Å", "nearest_Cd_there_had_they_not_moved": "1.80 Å"}, "size_correction_in_the_barrier_eV": -0.03, "by_the_learned_potential_alone": {"barrier_eV": 0.25, "energies_along_the_limiting_hop_without_size_correction_eV": [0.0, 0.05, 0.19, 0.28, 0.19, 0.06, 0.0], "limiting_hop_bows_by_Å": 0.1}}, "ground_state": {"method": "r²SCAN+rVV10", "program": "dft", "energy_above_hull_meV_per_atom": 0, "magnetic_order": "none"}, "notes_on_the_results": {"notes": ["As the potential relaxes it, without DFT, the interstitial is a pair of Se atoms 2.44 Å apart, in place of one on a site of Se.", "The path that was followed crosses the crystal along ⟨110⟩. With other hops, which only the potential followed here and puts no higher than the limiting one, a path crosses the crystal in all three directions.", "For comparison, r²SCAN+rVV10 by the DFT code puts the limiting saddle 0.22 eV above the same form of the interstitial, with the same correction for the cell's size, where HSE06 has 0.24. The semilocal functional's forces were already small for the interstitial and the saddle, which it left as the potential had relaxed them.", "The interstitial and the saddle were both started with a spin, and ended with none.", "On the interstitial as the potential had relaxed it, HSE06 found forces of 0.07 eV/Å (rms), and took 1 step, which moved atoms by up to 0.08 Å. On the saddle as the potential had relaxed it, HSE06 found forces of 0.06 eV/Å (rms), and took 1 step, which moved atoms by up to 0.06 Å.", "HSE06's barrier was sought only for the easiest path. In the semilocal functional, the easiest path takes 0.22 eV, and joining hops into one network in all three directions takes 0.23 eV, by a calculation that rests partly on structures which only the potential relaxed.", "In the supercell the potential has 0.28 eV for the saddle that limits its own easiest path, and on the same structures, with no atom moved, a second potential, PET-OMat, has 0.24 eV.", "The search follows a limited number of forms and hops, and can miss a lower path. Of 7 candidate hops, 4 were followed to a saddle, and 2 of those proved to be several hops in a row.", "The remaining notes are on the crystal's structure and ground state.", "At its size, the gap in r²SCAN+rVV10 is typically 20 to 40% too narrow, by our tests, and can be under half the real one."]}, "run_times": {"this_property": ["HSE06 single point (2 atoms, 5×5×5 k-mesh): 6 s on 16 vCPUs (AMD EPYC).", "HSE06 single point, 4 runs (55 atoms, 1 k-point, spin-polarised): 1.7 to 2.2 min each on 32 vCPUs (AMD EPYC), summing to 7.8 min.", "r²SCAN+rVV10 single point (2 atoms, 5×5×5 k-mesh): 3 s on 4 vCPUs (AMD EPYC).", "r²SCAN+rVV10 single point, 2 runs (55 atoms, 1 k-point, spin-polarised): 26 to 28 s each on 16 vCPUs (AMD EPYC).", "The learned potential PET-MAD, relaxations and nudged elastic bands for an interstitial's hops (55 atoms, at least 4 paths, minima and saddles relaxed again with 325 atoms): 3.9 min on 16 vCPUs (AMD EPYC).", "The learned potential PET-MAD, finite-difference Hessian to precondition DFT's steps, 2 runs (55 atoms): 45 to 46 s each on 4 vCPUs (AMD EPYC).", "Together these used 5.6 vCPU-hours."]}}